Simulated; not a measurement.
{"formula": "Y3Au7Ge4", "space_group": "C2/m", "property": "optical response and colour of a metal", "method": {"name": "r²SCAN", "program": "dft", "known_error": "In our tests on 21 metals, its reflectance near 633 nm missed the measured one by 4 percentage points in the median, but by 19 to 28 in copper, TiN and AuAl₂, and in an earlier test by 38 in VN."}, "notes": ["The spectrum is that of independent particles, without local fields or spin–orbit coupling. The free electrons' damping isn't calculated, but taken as 0.1 eV. The transitions between bands are smeared by 0.1 eV, and their lifetimes, which would smooth peaks and dips, are left out.", "A reflectance is a flat surface's at normal incidence, and the colour is that of its mirror reflection in daylight. They and ε are means over polarisations. The film is free-standing and has that mean ε, and the sunlight is AM1.5G. The sphere is far smaller than the wavelength, and a value for a range is a mean over photon energy.", "r²SCAN puts the filled d bands of Au too high, so any transitions from them begin too low, in a true metal by some tenths of an eV.", "The lowest plasmon is taken as the first energy at which ε₁ rises through zero with an ε₂ under 2, or under 5 if that zero is sharp. The strongest peak of energy loss can lie far higher. Over 8 eV ε₁ often grazes zero, so the plasmon can be many eV wide, and another zero could have counted. Its energy hasn't been tested against measurement."], "structure": {"cell": {"a": 16.07, "b": 4.339, "c": 9.74, "beta": 126.42}, "sites": [["Y", "2a", 0, 0, 0], ["Y", "4i", 0.3103, 0, 0.3116], ["Au", "2c", 0, 0, 0.5], ["Au", "4i", 0.1482, 0, 0.4111], ["Au", "4i", 0.3293, 0, 0.9668], ["Au", "4i", 0.4943, 0, 0.6926], ["Ge", "4i", 0.1286, 0, 0.8473], ["Ge", "4i", 0.3345, 0, 0.714]], "relaxed_in": "r²SCAN", "starting_structure": "a calculated one from the Alexandria database"}, "values": {"unscreened_plasma_energy_of_free_electrons_eV": 3.47, "least_unscreened_plasma_energy_over_polarisations_eV": 2.92, "polarisation_of_plasmon_and_onset": "in the direction in which the crystal conducts best", "lowest_plasmon_eV": 13.07, "interband_onset_eV": null, "reflectance_percent": {"450 nm": 52, "550 nm": 57, "633 nm": 56, "650 nm": 57}, "permittivity_at_633_nm": {"ε1": 0.16, "ε2": 23}, "interband_ε2": {"0.5 eV": 46, "0.75 eV": 41, "1 eV": 31, "1.25 eV": 27, "1.5 eV": 30, "2 eV": 23, "3 eV": 15, "5 eV": 7.1}, "colour_CIELAB": {"L*": 80, "a*": -1, "b*": 4, "C*": 4}, "sunlight_absorbed_by_an_opaque_piece_percent": 43, "daylight_through_a_10_nm_film_percent": 21, "width_of_hyperbolic_range_eV": 0.0, "absorption_of_a_small_sphere_in_water_um2_per_um3": {"400 to 700 nm": 15, "700 to 1350 nm": 4.6}, "mean_interband_ε2_from_800_to_2500_nm": 34}, "ground_state": {"method": "r²SCAN", "program": "dft", "energy_above_hull_meV_per_atom": 33, "magnetic_order": "none"}, "notes_on_the_results": {"notes": ["The free electrons' plasma energy is 3.47 eV (4.2 along b, 3.2 at 15° from a and 2.9 at 51° from c). The plasmon is given for light polarised in the direction in which the crystal conducts best. That polarisation's ε₁ first rises through zero at 1.06 eV, but with an ε₂ of 23 that is too damped to count as a plasmon. The lowest zero that is sharp, or has little loss, is the plasmon at 13.07 eV.", "For light polarised in the direction in which the crystal conducts best, the ε₂ of the transitions between bands is already over 1 at 0.3 eV, the lowest energy that is looked at, so no onset is given. A clear window, in which it stays under 1 just above the plasmon, is looked for only where the plasmon lies under 5 eV.", "At 633 nm, by axis, ε is −1.5 + 23i perpendicular to the ab plane, 0.31 + 22i along a and 1.7 + 25i along b.", "The absorption of a small sphere of it in water has no strong, clear peak between 0.5 and 5 eV, but rises to 70 μm² per μm³ by 5 eV. The sphere's plasmon needs ε₁ near −3.5 and a small ε₂.", "From 0.45 eV to 1.08 eV, ε₁ is negative for one polarisation and positive for another, and that is the widest of several such stretches. But to count as hyperbolic it has to be larger in size than ε₂ in both, and no such range is 0.05 eV wide. Within that stretch it comes nearest at 0.64 eV, where ε is −18 + 46i along b and 16 + 46i perpendicular to the bc plane."]}, "run_times": {"this_property": ["r²SCAN single point with independent-particle optics (14 atoms, 240 k-points, 120-point k-mesh for the optics, 207 bands, k·p interpolation between the k-points): 75 s on 16 vCPUs (Intel Xeon)."]}}